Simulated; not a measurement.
{"formula": "ScGaO3", "space_group": "C2/c", "property": "quasiparticle band gap", "method": {"name": "G₀W₀ from r²SCAN, without phonons or spin–orbit coupling, but for the values that name the coupling", "program": "dft", "known_error": "In our tests on 25 oxides such as SnO₂, CaO and LaAlO₃, G₀W₀ from r²SCAN missed 12 measured band gaps by 0.4 eV on average, either way, and lay 0.3 above 13 edges of absorption."}, "notes": ["For the gap with spin–orbit coupling, each band edge is moved as the coupling moves it in r²SCAN.", "Excitons absorb light below this gap: by some tens of meV in a covalent semiconductor, by up to several tenths of an eV in an oxide, and by 1 to 4 eV where molecular ions or separate groups, such as NO₂⁻ or VO₄³⁻, hold them.", "The DFT code gives the quasiparticle levels, and our own scripts extrapolate them in plane waves and k-points and interpolate them onto a denser mesh of k-points.", "Coordinates of k are in the reciprocal axes of the conventional cell."], "caution": "The crystal's structure or ground state is in some doubt; see the notes after the results.", "structure": {"cell": {"a": 9.752, "b": 9.09, "c": 5.386, "beta": 100.1}, "sites": [["Sc", "4e", 0, 0.0962, 0.25], ["Sc", "4e", 0, 0.7188, 0.25], ["Ga", "8f", 0.1953, 0.4077, 0.3], ["O", "8f", 0.1113, 0.0919, 0.6245], ["O", "8f", 0.1133, 0.2547, 0.1121], ["O", "8f", 0.138, 0.4244, 0.6116]], "relaxed_in": "r²SCAN", "starting_structure": "a calculated one from the Alexandria database"}, "values": {"band_gap_eV": 5.92, "gap_type": "indirect", "valence_top_at": "zone-boundary point k = (1, 0, 0)", "conduction_bottom_at": "Γ", "least_direct_gap_eV": 6.06, "least_direct_gap_at": "Γ", "numerical_error_eV": 0.07, "quasiparticle_weight_at_valence_top": 0.77, "quasiparticle_weight_at_conduction_bottom": 0.83, "gap_between_the_same_states_in_r²SCAN_eV": 4.19, "gap_between_the_same_states_with_bare_exchange_eV": 14.1, "band_gap_with_spin_orbit_eV": 5.92, "least_direct_gap_with_spin_orbit_eV": 6.06}, "ground_state": {"method": "r²SCAN", "program": "dft", "energy_above_hull_meV_per_atom": 7, "band_gap_eV": 4.19, "magnetic_order": "none"}, "notes_on_the_results": {"notes": ["On 32 k-points, with the screening and the empty bands cut off at 100 eV, G₀W₀'s gap is an unconverged 5.57 eV. Extrapolating the mesh, from 16 and 32 points, changes that by −0.01 eV. Extrapolating the basis, by runs with harder PAW files and cutoffs of up to 260 eV on a coarser mesh, and by a remainder that is fitted to higher cutoffs in small cells, changes it by +0.35 eV. The numerical error is about ±0.07 eV, mostly from the basis.", "Spin–orbit coupling changes r²SCAN's gap by under 0.02 eV.", "The remaining notes are on the crystal's structure and ground state.", "The crystal lies 7 meV per atom above another structure of this formula, one from the Materials Project in space group P6_3cm."]}, "run_times": {"this_property": ["G₀W₀@r²SCAN quasiparticle energies with their ground state, 3 runs (20 atoms): from 21 s (16 k-points, 618 bands, 100 eV screening cutoff) to 40 s (32 k-points, 618 bands, 100 eV screening cutoff) on 16 vCPUs (AMD EPYC), summing to 96 s.", "G₀W₀@r²SCAN quasiparticle energies with their ground state, 3 runs (20 atoms, 2 k-points): from 12 s (618 bands, 100 eV screening cutoff) to 43 s (1,231 bands, 165 eV screening cutoff) on 4 vCPUs (AMD EPYC), summing to 82 s.", "r²SCAN single point with band energies (20 atoms, 48 k-points, bands at 11 k-points): 14 s on 4 vCPUs (AMD EPYC).", "r²SCAN+SOC single point with band energies (20 atoms, 48 k-points, with a search for the band edges over many further k-points): 20 s on 16 vCPUs (AMD EPYC).", "Together these used 37 vCPU-minutes."]}}